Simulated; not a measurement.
{"formula": "Li(H2SeO3)(HSeO3)", "space_group": "Pc", "property": "the gap and the moments in HISS, a hybrid with two range separations", "method": {"name": "a middle-range hybrid, starting from the crystal as relaxed in r²SCAN", "program": "dft", "run_in": "HISS", "in_general": "HISS has exact exchange only at middle range (Lucero et al., 2012). Spin–orbit coupling and zero-point motion are left out. Allowing for those, in our tests it usually beat HSE06 in main-group semiconductors above 1.5 eV (tetrahedral ones mostly within 0.3), copper and silver halides, and wide-gap ionic crystals, though there it stays too narrow. Narrower gaps were too wide, and transition-metal oxides' by up to 3 eV. The DFT code gives the levels and the moments, and our own scripts find the band edges among them.", "caveats": ["The authors of HISS fitted its three parameters partly to the band gaps of a small set of solids, and this crystal may have been among them."]}, "notes": ["The DFT code calculated the crystal as relaxed in r²SCAN, with no atom moved, in HISS, which has exact exchange only at middle range, on PBE: at most 36%, where two electrons are 0.8 Å apart, and none where they meet or are far apart."], "structure": {"cell": {"a": 5.46, "b": 7.935, "c": 7.137, "beta": 122.91}, "sites": [["Li", "2a", 0, 0.2395, 0], ["H", "2a", 0.0072, 0.392, 0.6063], ["H", "2a", 0.4996, 0.2269, 0.5605], ["H", "2a", 0.9039, 0.1485, 0.3317], ["Se", "2a", 0.33, 0.1008, 0.7752], ["Se", "2a", 0.6149, 0.3935, 0.2282], ["O", "2a", 0.0764, 0.0247, 0.5226], ["O", "2a", 0.171, 0.2724, 0.8038], ["O", "2a", 0.4164, 0.2904, 0.3009], ["O", "2a", 0.5792, 0.2045, 0.7204], ["O", "2a", 0.8094, 0.2291, 0.1973], ["O", "2a", 0.9015, 0.4801, 0.4811]], "relaxed_in": "r²SCAN", "starting_structure": "a measured one, of the deuterated compound, from the Crystallography Open Database"}, "values": {"band_gap_by_HISS_in_eV": 6.6, "excess_of_the_least_direct_gap_over_the_band_gap_by_HISS_in_eV": 0.1}, "notes_on_the_results": {"notes": ["Band gap (HISS): 6.60 eV, indirect, from the zone-boundary point k = (0.5, 0, 0) to the zone-boundary point k = (0.5, 0.5, 0). The least direct gap is 6.70 eV, at a point near k = (0.5, 0.33, 0). r²SCAN's own gap is 4.80 eV, and its least direct gap is 4.89 eV. Here k is in the reciprocal axes of the conventional cell."]}, "run_times": {"this_calculation": ["HISS single point with band energies (24 atoms, 24 k-points, bands at 5 k-points): 71 s on 16 vCPUs (AMD EPYC)."]}}